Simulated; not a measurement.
{"formula": "Nb6VRh", "space_group": "I4/mmm", "property": "electric field gradients and quadrupole couplings", "method": {"name": "r²SCAN", "program": "dft", "known_error": "In our tests on 74 crystals, none a known magnet or with a U, 83 quadrupole couplings lay typically 10% from the measured ones, but small ones can be far off, and in four salts with nearly degenerate d orbitals Fe's Mössbauer splittings were mostly 1.6 to 3 times too large."}, "notes": ["The gradients are for atoms at rest. Vzz is the tensor's principal value of largest size. A coupling is the size of eQVzz/h, for the isotope's tabulated quadrupole moment Q (Stone, IAEA, INDC(NDS)-0833, 2021). A site's number counts its element's sites in the structure's order.", "The gradients are those of the magnetic state, whose order, uneven filling of the orbitals or slight distortion can give a site a gradient or an asymmetry that the structure's symmetry forbids. Where it makes a site's atoms differ, the largest is given. An NQR line leaves out the hyperfine field of that order, which would split it."], "caution": "Some of these results are doubtful; see the notes after them.", "values": {"sites": {"Nb1": {"Vzz_1e21_V_per_m2": 5.26, "asymmetry": 0.02, "Vzz_axis": "along c", "isotope": "93Nb", "quadrupole_coupling_size_MHz": 40.7, "highest_NQR_line_MHz": 6.79}, "Nb2": {"Vzz_1e21_V_per_m2": -1.47, "asymmetry": 0.52, "Vzz_axis": "at right angles to c", "isotope": "93Nb", "quadrupole_coupling_size_MHz": 11.4, "highest_NQR_line_MHz": 1.86}, "V": {"Vzz_1e21_V_per_m2": -4.89, "asymmetry": 0.03, "isotope": "51V", "quadrupole_coupling_size_MHz": 6.15, "highest_NQR_line_MHz": 1.32}, "Rh": {"Vzz_1e21_V_per_m2": 1.43, "asymmetry": 0.07}}}, "structure": {"cell": {"a": 4.577, "c": 12.889}, "sites": [["Nb", "4e", 0, 0, 0.2456], ["Nb", "8g", 0, 0.5, 0.1225], ["V", "2a", 0, 0, 0], ["Rh", "2b", 0, 0, 0.5]], "relaxed_in": "r²SCAN", "starting_structure": "a calculated one from the Alexandria database"}, "ground_state": {"method": "r²SCAN", "program": "dft", "energy_above_hull_meV_per_atom": 47, "magnetic_order": "antiferromagnetic", "kind_of_order_is_decided_in_this_method": false}, "notes_on_the_results": {"notes": ["At Nb2, a coarser mesh of k-points changes the gradient by 11%.", "By Löwdin's projections, Nb1's d orbitals hold 4.41 electrons, and dxy + dx²−y² − (dxz + dyz)/2 − dz² is +0.01, with z along the axis of Vzz; Nb2's d orbitals hold 4.31 electrons, and dxy + dx²−y² − (dxz + dyz)/2 − dz² is +0.12, with z along the axis of Vzz. These counts move charge from anions to cations, so they compare only between sites with like neighbours, and to about 0.03 electron. A positive imbalance makes Vzz more positive, but uneven p orbitals, which aren't counted, often outweigh it.", "At V and Rh, a coarser mesh of k-points may change the gradient by up to a quarter, or by 0.04 × 10²¹ V/m² where it is small.", "The remaining notes are on the crystal's structure and ground state.", "The magnetic order is undecided, since the lowest states are too close to rank with confidence. Only some starts reach its moments, and DFT often gives such a metal moments that the real one lacks, so this one's may not be real."]}, "run_times": {"this_property": ["r²SCAN single point with electric field gradients, 2 runs (16 atoms, spin-polarised): 33 s (320 k-points) and 68 s (720 k-points) on 16 vCPUs (AMD EPYC).", "r²SCAN single point (16 atoms, 400 k-points, spin-polarised): 57 s on 16 vCPUs (AMD EPYC).", "Together these used 42 vCPU-minutes."]}}